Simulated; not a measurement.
{"formula": "PbLaO2(NO3)", "space_group": "Cm", "property": "electric field gradients and quadrupole couplings", "method": {"name": "r²SCAN+rVV10", "program": "dft", "known_error": "In our tests on 74 crystals, 83 quadrupole couplings of various elements lay typically 10% from the measured ones, and within 25% four times in five, though small ones can be far off."}, "notes": ["The gradients are for atoms at rest. Vzz is the tensor's principal value of largest size. A coupling is the size of eQVzz/h, for the isotope's tabulated quadrupole moment Q (Stone, IAEA, INDC(NDS)-0833, 2021). A site's number counts its element's sites in the structure's order.", "Spin–orbit coupling is left out, which can move the gradients at and beside Pb. In our tests it moved some heavy elements' by next to nothing, and Bi's in Bi₂Se₃ by over half.", "We haven't compared a gradient at Pb with measurement, so the known error doesn't cover it.", "The remaining notes are on the crystal's structure and ground state.", "The gap in r²SCAN+rVV10 is typically 20 to 30% too narrow, by our tests."], "caution": "Some of these results are doubtful; see the notes after them.", "structure": {"cell": {"a": 13.417, "b": 4.651, "c": 3.843, "beta": 96.89}, "sites": [["Pb", "2a", 0, 0, 0], ["La", "2a", 0.3388, 0, 0.4246], ["N", "2a", 0.6865, 0, 0.7545], ["O", "2a", 0.4322, 0, 0.9668], ["O", "2a", 0.6177, 0, 0.5101], ["O", "2a", 0.8982, 0, 0.4605], ["O", "4b", 0.2221, 0.2668, 0.8789]], "relaxed_in": "r²SCAN+rVV10", "starting_structure": "a calculated one from the Materials Project"}, "values": {"sites": {"Pb": {"Vzz_1e21_V_per_m2": 13.0, "asymmetry": 0.58}, "La": {"Vzz_1e21_V_per_m2": 15.5, "asymmetry": 0.46, "isotope": "139La", "quadrupole_coupling_size_MHz": 77.3, "highest_NQR_line_MHz": 16.2}, "N": {"Vzz_1e21_V_per_m2": 0.68, "asymmetry": 0.49, "Vzz_axis": "along b", "isotope": "14N", "quadrupole_coupling_size_MHz": 0.337, "highest_NQR_line_MHz": 0.294}, "O1": {"Vzz_1e21_V_per_m2": 4.05, "asymmetry": 0.54, "isotope": "17O", "quadrupole_coupling_size_MHz": 2.51, "highest_NQR_line_MHz": 0.715}, "O2": {"Vzz_1e21_V_per_m2": -21.1, "asymmetry": 0.93, "isotope": "17O", "quadrupole_coupling_size_MHz": 13.1, "highest_NQR_line_MHz": 3.5}, "O3": {"Vzz_1e21_V_per_m2": 4.14, "asymmetry": 0.85, "isotope": "17O", "quadrupole_coupling_size_MHz": 2.57, "highest_NQR_line_MHz": 0.695}, "O4": {"Vzz_1e21_V_per_m2": 21.6, "asymmetry": 0.85, "isotope": "17O", "quadrupole_coupling_size_MHz": 13.4, "highest_NQR_line_MHz": 3.63}}}, "ground_state": {"method": "r²SCAN+rVV10", "program": "dft", "energy_above_hull_meV_per_atom": 63, "magnetic_order": "none"}, "notes_on_the_results": {"notes": ["By Löwdin's projections, N's p orbital along the axis of Vzz holds 0.99 electrons, and the two across it 1.07 each on average. These counts move charge from anions to cations, so they compare only between sites with like neighbours, and to about 0.03 electron. In our tests an imbalance of under 0.2 electron followed the gradient poorly.", "Where the asymmetry is near 1, Vzz's sign and axis say little."]}, "run_times": {"this_property": ["r²SCAN+rVV10 single point with electric field gradients (8 atoms, 320 k-points): 50 s on 4 vCPUs (Intel Xeon).", "r²SCAN+rVV10 single point (8 atoms, 320 k-points): 65 s on 4 vCPUs (Intel Xeon).", "Together these used 7.7 vCPU-minutes."]}}